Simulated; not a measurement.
{"formula": "Mg6SnO8", "space_group": "Fm-3m", "property": "point defect", "of": {"defect": "Li on Mg's site"}, "method": {"name": "HSE06 supercell at one k-point, with the atoms held where r²SCAN left them after a search in PBEsol, and corrected for its size", "program": "VASP 6.6.1, with our DFT code for the band gap and the permittivities, and pydefect 0.10.1 for the correction", "known_error": "Only two deep acceptors' levels were checked, which were 0.06 and 0.13 eV deeper than measured; it binds localised holes less deeply than our study in r²SCAN, by up to 2 eV in the widest gaps."}, "notes": ["Charges from +1 to −1 were calculated, in a supercell of 90 atoms whose images lie 10.5 Å apart. There, at one mean-value k-point, away from Γ, VASP relaxed ten defect structures with PBEsol, and then, with r²SCAN, the best at each charge that the defect held. A relaxation stops, often at its first step in the second functional, once it is predicted to gain under 4 meV more in the first or 8 meV in the second, and that gain is counted. One that runs out of steps may have up to 50 meV left. The size correction (after Kumagai and Oba) uses a static permittivity of 9.7.", "Only the nearest neighbours are listed, so longer bonds may be left out.", "The remaining notes are on the crystal's structure and ground state.", "The gap in r²SCAN is typically 20 to 30% too narrow, by our tests."], "caution": "Some of these results are doubtful; see the notes after them.", "values": {"host_band_gap_eV": 5.57, "stable_charges": [0, -1], "further_charges_may_be_stable": true, "transition_levels": [{"charges": "0/-1", "above_valence_band_eV": null, "below_conduction_band_eV": null}]}, "structure": {"cell": {"a": 8.537}, "sites": [["Mg", "24d", 0, 0.25, 0.25], ["Sn", "4a", 0, 0, 0], ["O", "8c", 0.25, 0.25, 0.25], ["O", "24e", 0.2391, 0, 0]], "relaxed_in": "r²SCAN", "starting_structure": "a guess, made by putting other elements into a known structure and scaling its cell"}, "ground_state": {"method": "r²SCAN", "program": "our DFT code", "energy_above_hull_meV_per_atom": 64, "magnetic_order": "none"}, "notes_on_the_results": {"notes": ["The perfect crystal gains by a distortion that a defect or a carrier set off in another calculation, so it is probably unstable at 0 K, and these numbers are for the undistorted form.", "VASP then ran HSE06 on two of the defect's structures and on the perfect cell, with the atoms held. Those are the states that were stable in r²SCAN or might become so, and the hybrid hasn't tested any other charge. The valence-band top is the perfect cell's highest level, moved by r²SCAN's step from its k-point to the true top, and the gap of 5.6 eV is HSE06's by our DFT code. These values leave out spin–orbit coupling, which hardly changes the ground state's gap.", "As the Fermi level rises through the gap, the defect's charge goes from 0 to −1. (0/−1) isn't settled: at a charge of 0, the study in r²SCAN, with self-interaction taken out, traps its hole, and the hybrid binds it less than that study does, and by under 0.6 eV if at all, on a structure from that study. It isn't known whether the defect can turn positive.", "Counting from the valence-band top, the study from r²SCAN's energies, in the same gap, has (0/−1) at 1.33 eV. That study's energy at a charge of 0 isn't plain r²SCAN's, whose self-interaction tends to spread a carrier. The trapped hole's energy is taken from its orbital, as calculated in the same structure without that carrier.", "At a charge of −1, it has 6 O at 2.18 to 2.24 Å, where Mg had 6 O at 2.14 Å.", "With self-interaction taken out, the study in r²SCAN traps a hole 1.33 eV from the valence-band top, at a charge of 0. Methods can differ by half an eV or more on such a carrier, even on one structure.", "These further numbers aren't settled. A state at a charge of 0 isn't counted, since a carrier is bound less than in r²SCAN with its self-interaction taken out. If it is counted, then by HSE06's own states, at 0 and −1, (0/−1) lies 0.55 eV above the valence-band top.", "No starting structure put a second hole into the first one's distortion, so a state with two may lie lower than any here, which would deepen its level or add one.", "HSE06 often makes so wide a gap too narrow, by a few tenths of an eV or, in the widest, by over 2 eV, so levels may lie further from one edge or both than is given, and one just inside the true gap may be missed."]}, "run_times": {"this_property": ["Our DFT code, HSE06 single point with band energies (15 atoms, 3×3×3 k-mesh, bands at 1 k-point): 12 s on 16 vCPUs (AMD EPYC).", "Our DFT code, r²SCAN single point with band energies (15 atoms, 5×5×5 k-mesh, bands at 4 k-points): 4 s on 4 vCPUs (AMD EPYC).", "Our DFT code, r²SCAN DFPT Γ-point phonons, permittivity and Born charges with their ground state (15 atoms, 4×4×4 k-mesh, further k-points of its own for the field's response): 16 s on 16 vCPUs (AMD EPYC).", "pydefect, finite-size charge corrections, 17 runs: 2 to 3 s each on 4 vCPUs (AMD EPYC), summing to 40 s.", "Its runs, timed or not, include those on the perfect crystal, and the semilocal search for the defect's structures."]}}